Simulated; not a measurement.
{"material": "amorphous Ta₄₅W₃₅Ti₂₀ oxide", "nominal_atomic_percent": {"O": 72.03, "Ta": 12.59, "Ti": 5.59, "W": 9.79}, "how_its_cells_were_made": "The learned potential PET-MAD-S 1.6 cooled 6 melts of about 101 atoms (starting temperature 4300 to 4500 K) at 95 to 99 K/ps, with its pressure corrected to DFT's, to 45% of their starting temperature, and then to 300 K in a few ps. VASP, in r²SCAN+rVV10 without spin, then relaxed each glass's atoms and volume at 0 K. Springs kept the hot anions from pairing. So fast a quench leaves more disorder than a real glass has, and the composition may really crystallise or unmix.", "cell": "Number 2 of 6. One cell's values scatter about the glass's.", "atoms_in_the_cell": {"O": 75, "Ta": 14, "Ti": 5, "W": 10}, "structure": {"method": "A learned potential's quench, last relaxed in r²SCAN+rVV10 by our DFT code.", "cubic_cell_side_angstrom": 11.572, "positions_angstrom": {"O": [[9.14, 4.93, 3.49], [10.48, 8.47, 8.45], [2.94, 1.21, 6.98], [1.89, 5.4, 3.1], [10.94, 6.99, 10.86], [9.67, 1.56, 9.54], [3.0, 3.59, 8.2], [8.64, 2.8, 1.19], [10.24, 5.08, 5.54], [8.0, 9.38, 7.0], [5.57, 5.02, 5.38], [1.14, 11.07, 1.51], [4.88, 3.07, 9.76], [4.99, 2.16, 4.36], [2.24, 7.53, 1.55], [6.21, 0.87, 2.11], [0.82, 4.65, 6.85], [7.64, 1.17, 11.07], [3.72, 8.28, 10.68], [5.24, 10.63, 3.93], [8.8, 10.07, 10.33], [1.92, 0.56, 4.21], [4.41, 5.96, 0.91], [0.02, 7.12, 3.72], [0.22, 0.82, 6.36], [0.09, 9.56, 10.62], [4.38, 0.43, 9.05], [6.99, 7.03, 7.88], [7.94, 11.41, 4.08], [2.03, 9.16, 3.67], [6.68, 3.53, 3.22], [1.19, 2.61, 2.18], [8.97, 0.64, 6.85], [3.17, 10.68, 11.48], [5.47, 8.15, 5.24], [7.59, 10.56, 1.15], [7.0, 9.0, 2.97], [9.48, 5.28, 0.97], [7.96, 3.33, 5.51], [7.97, 6.53, 5.73], [1.11, 0.88, 10.72], [1.78, 7.74, 8.46], [8.57, 7.43, 9.59], [4.33, 8.82, 2.43], [0.51, 2.27, 8.52], [3.78, 5.78, 9.84], [9.22, 4.66, 10.08], [0.74, 5.07, 0.88], [3.61, 1.18, 1.99], [8.95, 7.48, 3.13], [6.17, 8.04, 0.67], [9.46, 5.87, 7.8], [5.56, 2.59, 6.97], [1.07, 9.95, 6.73], [7.12, 6.05, 1.91], [3.68, 3.73, 2.65], [10.08, 7.83, 5.86], [2.09, 10.34, 9.32], [7.47, 4.44, 7.83], [7.12, 11.42, 8.88], [10.91, 3.09, 11.4], [6.42, 5.36, 10.49], [5.74, 10.34, 10.74], [10.21, 0.49, 0.54], [4.42, 9.1, 8.49], [2.95, 3.89, 0.17], [6.16, 11.55, 6.31], [4.45, 6.63, 7.34], [3.35, 10.24, 5.68], [5.61, 3.45, 0.84], [8.95, 8.2, 0.56], [9.98, 3.06, 7.33], [11.08, 11.03, 8.52], [3.21, 7.18, 4.43], [0.59, 4.92, 9.66]], "Ta": [[0.65, 9.4, 8.42], [8.94, 7.67, 7.34], [10.81, 5.12, 11.27], [1.94, 0.02, 5.99], [4.73, 4.49, 11.01], [6.02, 6.65, 6.2], [4.25, 7.77, 0.85], [7.83, 5.61, 9.3], [10.61, 1.1, 7.85], [5.13, 2.47, 2.44], [4.0, 9.1, 4.35], [4.28, 2.11, 8.18], [8.11, 4.39, 2.15], [3.58, 7.39, 8.84]], "Ti": [[4.07, 10.36, 9.77], [1.95, 0.89, 2.44], [9.88, 6.63, 4.45], [9.93, 8.39, 10.45], [6.09, 3.27, 5.25]], "W": [[1.36, 10.85, 11.25], [2.09, 4.15, 1.79], [6.75, 10.91, 2.97], [1.77, 7.37, 3.29], [1.21, 3.91, 8.32], [9.02, 4.33, 6.61], [7.54, 11.14, 7.2], [9.57, 1.89, 11.38], [7.71, 7.79, 1.77], [7.41, 10.97, 10.96]]}}, "density": {"method": "The volume that VASP's r²SCAN+rVV10 gave after the learned potential's quench.", "known_error": "It was 4% from the measured density (root mean square) in 45 oxide glasses and dense films.", "g_per_cm3": 6.23}, "thermal_conductivity": {"method": "Calculated by the harmonic theory of Allen and Feldman, in r²SCAN+rVV10 without spin, by our plane-wave PAW DFT code. That relaxed the cell's atoms again at its volume, to 0.003 eV/Å, and found its force constants by perturbation theory, at 500 eV and Γ. They were interpolated to 4×4×4 wavevectors, with the long-ranged forces of the Born charges. A mode's diffusivity sums its couplings to the others by the heat flux, and we gave that sum's delta function a Gaussian's standard deviation of 1 meV, which is four spacings of the lower half of the modes. The modes have Bose–Einstein statistics, and the structure is frozen at every temperature. Anharmonicity, the long free paths of sound waves, any electrons' heat and a film's interfaces are left out.", "known_error": "It usually reads low, and it failed its check on films. For about 55 bulk oxide glasses at room temperature, it gave a median 0.8 of the measured value, and 0.65 to 1.1 for eight in ten. About a quarter of those were measured as diffusivities, which we multiplied by our own heat capacities. For 19 oxide and nitride films the median was 0.8 too, but that range was 0.5 to 1.6, and it predicted the changes between one laboratory's films no better than assuming none. In–Zn and In–Ga–Zn oxides read 0.45 to 0.75, and no oxide of Hf or Zr could be checked. Other temperatures are nearly unchecked, and the cold values can be much lower still, as Si₃N₄'s was at 100 K.", "cautions": ["Some of these results are doubtful; see the notes after them."], "at_300_k_w_per_m_k": 0.597, "along_x_y_and_z_at_300_k_w_per_m_k": [0.603, 0.6, 0.589], "by_temperature_w_per_m_k": {"100 K": 0.323, "150 K": 0.428, "200 K": 0.501, "250 K": 0.556, "300 K": 0.597, "400 K": 0.653, "500 K": 0.686, "600 K": 0.708}, "notes_on_the_results": {"cautions": ["In this cell, some interpolated modes away from Γ are imaginary, and are left out."]}}, "dielectric_response": {"method": "Perturbation theory in r²SCAN+rVV10 by our DFT code, on a shifted 2×2×2 mesh, with the ions' part from the harmonic modes at Γ. One soft mode can dominate that part in a cell.", "known_error": "These weren't themselves checked against measurements. In 356 oxide cells both constants were a median 2% above those of a method in VASP, whose static constant erred by about 25% against measured oxides. That one was 1.6 to 1.8 times too high for five of nine films with much La or Zr, and only 0.4 to 0.6 of the four highest measured constants, those of Nb₂O₅, SrTa₂O₆, LaLuO₃ and a bismuth borate.", "electronic_dielectric_constant": 4.14, "static_dielectric_constant": 19.3, "mean_born_charges_e": {"O": -2.37, "Ta": 6.58, "Ti": 5.69, "W": 5.69}}, "run_times": ["r²SCAN+rVV10 relaxation, perturbation theory with a field and Allen–Feldman sums in our DFT code (104 atoms): 712 s on 16 vCPUs (AMD EPYC)."]}